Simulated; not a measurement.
{"molecule": "SiMeCl2", "what": "The cross section and rate for the ionisation of dichloro(methyl)silicon by electrons, with its polarisability, in the gas", "formula": "CH3Cl2Si", "ligands": {"Me": "methyl"}, "about": "Each species is calculated as one molecule in vacuum, in its lowest form found. Molecules are chosen to fill series, and some have never been made.", "series": ["The ions of MMeCl2, in the gas", "The ions of SiCl2X, in the gas", "The ions of SiMeX2, in the gas", "The ions of SiMeₙCl2, in the gas", "The ions of SiMe₃₋ₙClₙ, in the gas", "The ions of SiMeClₙ, in the gas"], "method": {"structure": "The lowest form found of the neutral, a doublet, from starts that the learned potential OrbMol-v2 proposed. It was relaxed in ωB97X-D3(BJ), in PySCF.", "cross_section": "The binary-encounter-Bethe (BEB) model of Kim and Rudd (Phys. Rev. A 50, 3954), a formula with no fitted constant, on the binding and kinetic energies of Hartree–Fock orbitals from PySCF 2.15.1. Those are in def2-TZVP. The level with the largest share (95%) of the orbital that ωB97X-D3(BJ)'s ion lacks is moved to ωB97M-V's vertical ionisation energy, as is any that lies above that, and the others keep Hartree–Fock's energies, which are often too deep. The rates depend strongly on those levels, so they're rougher than the peak. It's the total over all the ions that a collision gives, but leaves out excitation followed by autoionisation. Orbitals of like energies are listed together. Atoms beyond Ne have that basis uncontracted, and SBKJC core potentials, after Huo and Kim (Chem. Phys. Lett. 319, 576). Ionisation from those cores is left out.", "on_G₀W₀'s_levels": "The same sum, on ωB97X-D3(BJ)'s orbitals in that basis, with their binding energies from PySCF's G₀W₀ (density-fitted, by analytic continuation), and with no level moved. Each estimates a band of the photoelectron spectrum, without spin–orbit coupling, though beyond about 20 eV a real band often breaks up into satellites. Levels that DFT puts deeper than 40 eV only keep DFT's energies, and are marked so. A level's make-up is Löwdin's, in the free atoms' orbitals. Each spin has levels of its own, which only roughly stand for the ion's multiplets.", "dipole_and_polarisability": "ωB97M-V without its VV10 term, in PySCF, with all electrons in x2c-TZVPPall and diffuse functions. The polarisability is the electronic part alone, from the dipole in small static fields."}, "checks_against_measurements": ["On 13 measured peak cross sections of main-group molecules (etchants, CO2 and halides of Si, Ga, Ge and Sn), BEB on Hartree–Fock's levels is off by a mean of 1.54 Å² (20.6%), and it misses the limits that were set beforehand (20% in values, 50% in their differences, and 85% of those with the right sign). Its mean signed error is -9.8%, and its largest is 3.71 Å². Its differences between related molecules are 38% off, and 10 of the 11 that are clearly not zero have the right sign. On those 13, BEB on G₀W₀'s levels is off by 22.7%, and misses the limits too. On 7 more (alcohols, oxides of nitrogen and C2H2), which are too few to judge, the two are off by 12.5% and 20.6%, or 16.1% and 19.5% with a rough value for SiMe4.", "The rates, and the cross sections away from the peak, aren't checked.", "On 240 measured photoelectron bands up to 20 eV, of 50 small closed-shell molecules with no metal (matched in order), G₀W₀ is off by a mean of 0.24 eV (1.6%) and at most 1.0 eV, which passes the limit of 3% that was set beforehand. On 58 measured first bands of closed shells, many with heavy atoms, G₀W₀ is off by a mean of 0.15 eV (1.3%) and at most 0.5 eV, which passes the limit of 3% that was set beforehand. Radicals' aren't checked.", "On 16 measured polarisabilities (of hydrides, halides, three metallocenes and OsO4), ωB97M-V is off by a mean of 0.31 Å³ (3.6%), which passes the limit of 6% that was set beforehand, as do its trends. It had no case like this one, so this counts as unchecked."], "vertical_ionisation_energy_eV": {"ωB97M-V": 8.33, "PBE0-D3(BJ)": 8.51, "r²SCAN-D4": 8.5, "B2GP-PLYP-D3(BJ)": 8.44, "CCSD(T)": 8.47}, "Hartree–Fock_orbitals_[binding_eV,kinetic_eV,electrons]": [[9.5, 20.4, 1, "moved to the ionisation energy"], [12.5, 25.0, 3], [12.7, 24.3, 2], [13.0, 23.5, 1], [13.4, 21.6, 1], [13.9, 21.1, 1], [14.4, 21.9, 2], [14.7, 24.2, 2], [16.0, 24.3, 3], [16.2, 23.9, 1], [17.8, 18.6, 1], [18.8, 17.2, 1], [26.4, 31.7, 2], [29.7, 14.8, 2], [30.4, 13.2, 2], [305.7, 435.9, 2]], "BEB_cross_section_Å²": {"10 eV": 0.226, "12 eV": 0.481, "15 eV": 1.56, "20 eV": 4.45, "30 eV": 8.4, "50 eV": 11.5, "70 eV": 12.0, "100 eV": 11.4, "200 eV": 8.8, "500 eV": 5.02, "1000 eV": 3.0}, "its_peak": {"eV": 69, "Å²": 12.0}, "BEB_rate_coefficient_for_Maxwellian_electrons_m³_per_s": {"kT = 2 eV": {"value": 3.3e-16, "with_the_methods'_highest_and_lowest_ionisation_energies": [3.1e-16, 3.3e-16]}, "kT = 3 eV": {"value": 2.5e-15, "with_the_methods'_highest_and_lowest_ionisation_energies": [2.4e-15, 2.5e-15]}, "kT = 5 eV": {"value": 1.6e-14, "with_the_methods'_highest_and_lowest_ionisation_energies": [1.6e-14, 1.6e-14]}, "kT = 10 eV": {"value": 8.4e-14, "with_the_methods'_highest_and_lowest_ionisation_energies": [8.3e-14, 8.4e-14]}}, "on_G₀W₀'s_levels": {"G₀W₀_levels_[binding_eV,kinetic_eV,electrons,make-up]": [[8.8, 20.6, 1, "42% Si 3p, 26% Cl 3p"], [11.9, 25.4, 4, "84% Cl 3p"], [12.2, 23.6, 2, "98% Cl 3p"], [12.7, 21.6, 1, "84% Cl 3p"], [13.1, 21.3, 1, "77% Cl 3p"], [13.6, 22.0, 2, "52% Cl 3p, 25% C 2p"], [13.9, 24.6, 2, "68% Cl 3p"], [15.1, 24.4, 3, "53% C 2p, 31% H 1s"], [15.3, 23.9, 1, "46% C 2p, 25% H 1s"], [16.7, 18.5, 1, "46% Cl 3p, 24% Si 3s"], [17.2, 17.7, 1, "40% Cl 3p, 29% Si 3s"], [23.3, 32.3, 2, "50% C 2s, 34% H 1s"], [25.1, 15.0, 2, "86% Cl 3s"], [25.9, 13.2, 2, "77% Cl 3s"], [279.8, 435.5, 2, "99% C 1s", "DFT's"]], "BEB_cross_section_Å²": {"10 eV": 0.144, "12 eV": 0.397, "15 eV": 1.91, "20 eV": 5.2, "30 eV": 9.55, "50 eV": 12.8, "70 eV": 13.2, "100 eV": 12.5, "200 eV": 9.54, "500 eV": 5.41, "1000 eV": 3.23}, "its_peak": {"eV": 66, "Å²": 13.2}, "BEB_rate_coefficient_for_Maxwellian_electrons_m³_per_s": {"kT = 2 eV": 3.3e-16, "kT = 3 eV": 2.7e-15, "kT = 5 eV": 1.8e-14, "kT = 10 eV": 9.5e-14}, "agreement": "Its first level, at 8.78 eV, is 5% above ωB97M-V's vertical ionisation energy. Its peak is 10% above that on Hartree–Fock's levels, and its rate at kT = 3 eV is 10% above theirs."}, "in_ωB97M-V": {"dipole_moment_D": 1.99, "mean_polarisability_Å³": 10.4}, "atoms_in_ωB97X-D3(BJ)_Å": "Si 0.000 0.000 0.000; C -1.029 0.573 1.445; H -1.492 -0.281 1.942; H -1.808 1.259 1.106; H -0.381 1.093 2.157; Cl 0.884 1.634 -0.879; Cl 1.481 -1.248 0.689", "run_times": ["ωB97X-D3(BJ) relaxations of a neutral species, with its vibrations, and its single points in four functionals and with spin–orbit coupling, and its ions at that structure, its Hartree–Fock orbitals and its dipole in small fields, in PySCF (7 atoms): 326 s on 4 vCPUs (Intel Xeon).", "ωB97X-D3(BJ) single points of a neutral and its cation, with the neutral's Hartree–Fock orbitals and G0W0 levels, in PySCF (7 atoms): 34 s on 4 vCPUs (AMD EPYC)."]}